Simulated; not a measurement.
{"formula": "YPd2Ge2", "space_group": "I4/mmm", "property": "surface energy and work function", "of": {"face": "(1 0 3)", "termination": "Pd, with Ge at 0.29 Å beneath it as cut"}, "method": {"name": "r²SCAN on a slab", "program": "dft", "known_error": "In our r²SCAN tests, work functions were 0.2 eV too low on average and up to 0.7 (37 faces of 16 crystals), and five elements' mean surface energies within 21% of measurement; compounds' are untested."}, "notes": ["The surface stress is rough: in our test on one face of a metal, it went from 0.8 to 1.9 N/m with the mesh and the thickness.", "The slab is bare and stoichiometric. A learned potential (PET-OMat) chose its cut and starting positions, from which r²SCAN relaxed it. A reconstruction may have been missed, and no other thickness was tried."], "caution": "The crystal's structure or ground state is in some doubt; see the notes after the results.", "structure": {"cell": {"a": 4.233, "c": 10.152}, "sites": [["Y", "2a", 0, 0, 0], ["Pd", "4d", 0, 0.5, 0.25], ["Ge", "4e", 0, 0, 0.3806]], "relaxed_in": "r²SCAN", "starting_structure": "a calculated one from the Open Quantum Materials Database", "slab": {"atoms": 30, "thickness_A": 15.9, "surface_cell": {"a": 4.23, "b": 8.4, "gamma": 104.6}}}, "values": {"surface_energy_J_per_m2": 1.04, "work_function_eV": 4.18, "tensile_surface_stress_averaged_over_directions_N_per_m": 1.5, "outer_atoms_move_out_from_slab_middle_A": {"Pd": -0.41}}, "ground_state": {"method": "r²SCAN", "program": "dft", "energy_above_hull_meV_per_atom": 0, "magnetic_order": "none"}, "notes_on_the_results": {"notes": ["The cut breaks 17.4 Y–Pd (3.30 Å), 11.6 Y–Ge (3.23 Å), 5.8 Pd–Ge (2.50 Å), 5.8 Pd–Pd (2.99 Å) and 2.9 Ge–Ge (2.42 Å) bonds per nm², for the two new faces together.", "The remaining notes are on the crystal's structure and ground state.", "Learned potentials relaxed some other structures of this formula and put them higher, and DFT didn't calculate them, so one may still be lower."]}, "run_times": {"this_property": ["The learned potential PET-OMat, first guess at the structure, which DFT may not use (5 atoms): 10 s on 4 vCPUs (AMD EPYC).", "The learned potential PET-OMat, screening and relaxations of candidate slabs, 3 runs (at most 112 atoms): from 24 s (1 face) to 1.9 min (13 faces) on 16 vCPUs (Intel Xeon), summing to 2.8 min.", "r²SCAN relaxation in a fixed cell, 4 runs (cell with vacuum): from 13 s (15 atoms, 81 k-points, 4 steps) to 51 s (20 atoms, 81 k-points, 4 steps) on 16 vCPUs (AMD EPYC), summing to 2.7 min.", "r²SCAN single point, 4 runs: from 21 s (10 atoms, 1,105 k-points) to 70 s (30 atoms, 91 k-points, cell with vacuum) on 16 vCPUs (AMD EPYC), summing to 3.2 min.", "r²SCAN single point, 4 runs: from 15 s (5 atoms, 13×13×13 k-mesh) to 73 s (15 atoms, 169 k-points, cell with vacuum) on 4 vCPUs (AMD EPYC), summing to 3.5 min.", "Together these used 2.6 vCPU-hours.", "These runs were for 4 cuts of its faces together."]}}